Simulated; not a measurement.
{"formula": "GdRh", "space_group": "Pm-3m", "property": "Bader charges", "method": {"name": "r²SCAN, with Bader's analysis of the density", "program": "our DFT code", "known_error": "In our tests on over 100 crystals, our DFT code's and VASP's mean charges of an element differed by 0.01 e in the median, and by about 0.3 e at most, in perchlorates, where our DFT code's match a calculation with all the electrons."}, "notes": ["A Bader charge is not an oxidation state: in a salt it's usually smaller, and in an alloy it also counts how the atoms share the space.", "Our own script averages the atoms' charges, and gives any maximum of the density on a bond between two like atoms of a non-metal or metalloid to those atoms.", "Electrons between the atoms, as in an electride, count as an atom's unless the density has a maximum there.", "The remaining notes are on the crystal's structure and ground state.", "r²SCAN can give a metal moments that are too large, or that the real one lacks, and can choose the wrong order."], "caution": "The crystal's structure or ground state is in some doubt; see the notes after the results.", "structure": {"cell": {"a": 3.447}, "sites": [["Gd", "1a", 0, 0, 0], ["Rh", "1b", 0.5, 0.5, 0.5]], "relaxed_in": "r²SCAN", "starting_structure": "a measured one from the Crystallography Open Database"}, "values": {"mean_charges_e": {"Gd": 1.43, "Rh": -1.43}, "mean_basin_volumes_Å3": {"Gd": 16.7, "Rh": 24.3}}, "ground_state": {"method": "r²SCAN", "program": "our DFT code", "energy_above_hull_meV_per_atom": 0, "magnetic_order": "ferromagnetic"}, "notes_on_the_results": {"notes": ["The remaining notes are on the crystal's structure and ground state.", "Learned potentials relaxed some other structures of this formula and put them higher, and DFT didn't calculate them, so one may still be lower."]}, "run_times": {"this_property": ["Our DFT code, r²SCAN single point with Bader charges (2 atoms, 5,488 k-points, spin-polarised): 27 s on 4 vCPUs (AMD EPYC)."]}}